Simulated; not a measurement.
{"material": "amorphous Ti₆₈Nb₁₈Al₁₄ oxide", "nominal_atomic_percent": {"Al": 4.64, "Nb": 5.96, "O": 66.89, "Ti": 22.52}, "how_its_cells_were_made": "The learned potential PET-MAD-S 1.6 cooled 6 melts of about 98 atoms (starting temperature 3000 to 3300 K) at 67 to 73 K/ps, with its pressure corrected to DFT's, to 45% of their starting temperature, and then to 300 K in a few ps. VASP, in r²SCAN+rVV10 without spin, then relaxed each glass's atoms and volume at 0 K. Springs kept the hot anions from pairing. So fast a quench leaves more disorder than a real glass has, and the composition may really crystallise or unmix.", "cell": "Number 6 of 6. One cell's values scatter about the glass's.", "atoms_in_the_cell": {"Al": 4, "Nb": 6, "O": 65, "Ti": 22}, "structure": {"method": "A learned potential's quench, last relaxed in r²SCAN+rVV10 by our DFT code.", "cubic_cell_side_angstrom": 10.432, "positions_angstrom": {"Al": [[9.12, 9.96, 6.15], [4.55, 9.73, 9.83], [10.38, 2.51, 5.33], [8.08, 7.27, 10.41]], "Nb": [[0.65, 7.2, 1.33], [7.27, 3.43, 6.6], [6.22, 6.15, 5.52], [7.47, 2.95, 10.1], [9.67, 6.51, 6.35], [7.66, 10.32, 9.19]], "O": [[0.68, 2.77, 1.73], [6.25, 2.64, 1.34], [7.12, 6.52, 9.18], [6.4, 1.42, 9.53], [6.03, 9.34, 8.8], [1.72, 7.08, 3.38], [5.88, 2.13, 6.81], [9.05, 3.65, 0.51], [3.75, 2.82, 8.81], [10.37, 3.88, 4.15], [6.11, 3.98, 4.88], [0.75, 3.44, 9.37], [3.42, 3.49, 6.33], [2.58, 4.51, 3.59], [1.5, 8.87, 1.48], [4.16, 0.82, 0.2], [2.09, 1.5, 7.5], [3.6, 0.85, 5.65], [5.1, 8.68, 0.7], [8.59, 2.64, 5.65], [8.35, 9.91, 4.62], [2.1, 5.91, 0.95], [2.48, 0.88, 2.13], [9.91, 0.28, 2.43], [1.43, 1.81, 4.37], [4.4, 5.92, 5.07], [7.02, 9.76, 2.19], [4.57, 9.45, 3.48], [5.9, 4.03, 9.79], [3.41, 3.39, 1.25], [9.55, 6.55, 4.44], [8.52, 8.89, 9.97], [6.48, 1.43, 3.84], [1.02, 6.07, 5.9], [8.02, 5.36, 6.06], [8.44, 2.34, 2.86], [8.02, 3.39, 8.32], [4.38, 5.94, 0.09], [8.78, 1.31, 10.16], [6.92, 7.05, 3.98], [2.97, 8.85, 9.58], [1.87, 9.51, 4.29], [4.31, 7.05, 8.3], [9.75, 5.6, 8.06], [5.87, 4.93, 7.23], [4.02, 0.01, 8.09], [4.12, 2.39, 3.76], [9.54, 6.29, 0.2], [7.91, 4.71, 2.78], [9.52, 7.91, 2.21], [10.36, 0.75, 5.91], [0.99, 0.7, 9.88], [9.46, 8.29, 6.65], [6.34, 7.59, 6.64], [8.26, 0.17, 7.53], [1.48, 9.5, 7.16], [4.22, 7.11, 2.7], [1.04, 7.26, 9.73], [10.36, 5.54, 2.38], [0.67, 3.46, 6.66], [5.79, 10.03, 5.89], [7.16, 7.1, 1.48], [3.74, 8.31, 5.8], [5.19, 4.6, 2.68], [2.12, 5.35, 8.57]], "Ti": [[2.45, 2.51, 2.81], [8.13, 0.37, 3.13], [4.09, 4.07, 4.73], [0.92, 5.59, 4.1], [0.08, 2.12, 0.07], [4.16, 1.78, 7.31], [9.57, 3.73, 2.45], [5.6, 5.73, 8.89], [1.77, 0.35, 5.76], [4.56, 2.52, 0.1], [5.82, 8.31, 2.19], [3.85, 5.4, 1.81], [3.27, 8.08, 4.07], [6.61, 3.26, 3.04], [2.94, 6.84, 9.55], [8.41, 6.57, 2.89], [1.97, 3.52, 7.78], [5.05, 8.87, 7.02], [5.03, 0.52, 4.46], [0.33, 5.4, 9.44], [1.16, 10.2, 2.66], [2.08, 10.26, 8.63]]}}, "density": {"method": "The volume that VASP's r²SCAN+rVV10 gave after the learned potential's quench.", "known_error": "It was 4% from the measured density (root mean square) in 45 oxide glasses and dense films.", "g_per_cm3": 4.03}, "thermal_conductivity": {"method": "Calculated by the harmonic theory of Allen and Feldman, in r²SCAN+rVV10 without spin, by our plane-wave PAW DFT code. That relaxed the cell's atoms again at its volume, to 0.003 eV/Å, and found its force constants by perturbation theory, at 500 eV and Γ. They were interpolated to 4×4×4 wavevectors, with the long-ranged forces of the Born charges. A mode's diffusivity sums its couplings to the others by the heat flux, and we gave that sum's delta function a Gaussian's standard deviation of 1.3 meV, which is four spacings of the lower half of the modes. The modes have Bose–Einstein statistics, and the structure is frozen at every temperature. Anharmonicity, the long free paths of sound waves, any electrons' heat and a film's interfaces are left out.", "known_error": "It usually reads low, and it failed its check on films. For about 55 bulk oxide glasses at room temperature, it gave a median 0.8 of the measured value, and 0.65 to 1.1 for eight in ten. About a quarter of those were measured as diffusivities, which we multiplied by our own heat capacities. For 19 oxide and nitride films the median was 0.8 too, but that range was 0.5 to 1.6, and it predicted the changes between one laboratory's films no better than assuming none. In–Zn and In–Ga–Zn oxides read 0.45 to 0.75, and no oxide of Hf or Zr could be checked. Other temperatures are nearly unchecked, and the cold values can be much lower still, as Si₃N₄'s was at 100 K.", "at_300_k_w_per_m_k": 1.14, "along_x_y_and_z_at_300_k_w_per_m_k": [1.21, 1.08, 1.14], "by_temperature_w_per_m_k": {"100 K": 0.516, "150 K": 0.754, "200 K": 0.927, "250 K": 1.05, "300 K": 1.14, "400 K": 1.26, "500 K": 1.32, "600 K": 1.36}}, "dielectric_response": {"method": "Perturbation theory in r²SCAN+rVV10 by our DFT code, on a shifted 2×2×2 mesh, with the ions' part from the harmonic modes at Γ. One soft mode can dominate that part in a cell.", "known_error": "These weren't themselves checked against measurements. In 356 oxide cells both constants were a median 2% above those of a method in VASP, whose static constant erred by about 25% against measured oxides. That one was 1.6 to 1.8 times too high for five of nine films with much La or Zr, and only 0.4 to 0.6 of the four highest measured constants, those of Nb₂O₅, SrTa₂O₆, LaLuO₃ and a bismuth borate.", "electronic_dielectric_constant": 5.11, "static_dielectric_constant": 30.5, "mean_born_charges_e": {"Al": 3.55, "Nb": 6.07, "O": -2.54, "Ti": 5.2}}, "run_times": ["r²SCAN+rVV10 relaxation, perturbation theory with a field and Allen–Feldman sums in our DFT code (97 atoms): 472 s on 16 vCPUs (AMD EPYC)."]}